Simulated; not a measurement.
{"formula": "Y3ScO6", "space_group": "Ia-3", "property": "quasiparticle band gap", "method": {"name": "G₀W₀ from r²SCAN, without phonons or spin–orbit coupling, but for the values that name the coupling", "program": "dft", "known_error": "In our tests on 25 oxides such as SnO₂, CaO and LaAlO₃, G₀W₀ from r²SCAN missed 12 measured band gaps by 0.4 eV on average, either way, and lay 0.3 above 13 edges of absorption."}, "notes": ["For the gap with spin–orbit coupling, each band edge is moved as the coupling moves it in r²SCAN.", "Excitons absorb light below this gap: by some tens of meV in a covalent semiconductor, by up to several tenths of an eV in an oxide, and by 1 to 4 eV where molecular ions or separate groups, such as NO₂⁻ or VO₄³⁻, hold them.", "The DFT code gives the quasiparticle levels, and our own scripts extrapolate them in plane waves and k-points and interpolate them onto a denser mesh of k-points.", "Coordinates of k are in the reciprocal axes of the conventional cell."], "caution": "Some of these results are doubtful; see the notes after them.", "values": {"band_gap_eV": 5.91, "gap_type": "direct, or nearly so", "valence_top_at": "Γ", "conduction_bottom_at": "Γ", "least_direct_gap_eV": 5.91, "numerical_error_eV": 0.09, "quasiparticle_weight_at_valence_top": 0.77, "quasiparticle_weight_at_conduction_bottom": 0.83, "gap_between_the_same_states_in_r²SCAN_eV": 4.34, "gap_between_the_same_states_with_bare_exchange_eV": 13.7, "band_gap_with_spin_orbit_eV": 5.9, "least_direct_gap_with_spin_orbit_eV": 5.9}, "structure": {"cell": {"a": 10.421}, "sites": [["Y", "24d", 0.2856, 0, 0.25], ["Sc", "8a", 0, 0, 0], ["O", "48e", 0.0921, 0.1357, 0.6277]], "relaxed_in": "r²SCAN", "starting_structure": "an ordered model of a disordered alloy, made by putting other elements into a structure from the Materials Project or the Crystallography Open Database and relaxing it with the learned potential PET-OMat"}, "ground_state": {"method": "r²SCAN", "program": "dft", "energy_above_hull_meV_per_atom": 29, "band_gap_eV": 4.33, "magnetic_order": "none"}, "notes_on_the_results": {"notes": ["Other k-points, in another valley or along a flat band, lie so near an edge in energy that whether the gap is direct is too close to tell. Taken at face value, the valence band is about as high at a point near k = (0.5, 0, 0) as at Γ.", "On 16 k-points, with the screening and the empty bands cut off at 100 eV, G₀W₀'s gap is an unconverged 5.41 eV. Extrapolating the mesh, from 8 and 16 points, changes that by −0.01 eV. Extrapolating the basis, by runs with harder PAW files and cutoffs of up to 260 eV on a coarser mesh, and by a remainder that is fitted to higher cutoffs in small cells, changes it by +0.51 eV. The numerical error is about ±0.09 eV, mostly from the basis.", "Spin–orbit coupling changes r²SCAN's gap by under 0.02 eV.", "The remaining notes are on the crystal's structure and ground state.", "The crystal lies 29 meV per atom above another structure of this formula, one built by analogy with a form of Ho₃ScO₆, in space group R-3."]}, "run_times": {"this_property": ["G₀W₀@r²SCAN quasiparticle energies with their ground state, 3 runs (40 atoms): from 49 s (1 k-point, 2,883 bands, 165 eV screening cutoff) to 3.1 min (16 k-points, 1,445 bands, 100 eV screening cutoff) on 16 vCPUs (AMD EPYC), summing to 5.4 min.", "G₀W₀@r²SCAN quasiparticle energies with their ground state, 2 runs (40 atoms, 1 k-point): 28 s (1,445 bands, 100 eV screening cutoff) and 57 s (1,543 bands, 105 eV screening cutoff) on 4 vCPUs (AMD EPYC).", "G₀W₀@r²SCAN quasiparticle energies with their ground state (40 atoms, 1 k-point, 5,547 bands, 260 eV screening cutoff): 2.5 min on 60 vCPUs (AMD EPYC).", "r²SCAN single point with band energies, 2 runs (40 atoms, 3×3×3 k-mesh): 12 s (bands at 2 k-points) and 13 s (bands at 1 k-point) on 4 vCPUs (Intel Xeon 6975P-C).", "r²SCAN+SOC single point with band energies (40 atoms, 3×3×3 k-mesh, with a search for the band edges over many further k-points): 4 s on one H100 GPU.", "Together these used 4.1 vCPU-hours and 4 s of an H100."]}}